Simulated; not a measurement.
{"formula": "Ti2PdAl", "space_group": "Cmmm", "property": "orbital make-up of the electronic states", "method": {"name": "r²SCAN, with Löwdin's projections of the states", "program": "our DFT code", "known_error": "In our tests on 61 crystals, our DFT code and VASP agreed within 0.05 eV on a centre and 1 point on a share nine times in ten, but another choice of orbitals often changes a share by 10 to 60% of itself, and typically moves a centre by 0.1 eV, or by 0.3 for an early metal's d and 0.7 for a metal's p."}, "notes": ["Our DFT code projects the states on free atoms' orbitals, made orthogonal by Löwdin's method, and our own script averages over energy, so counts and shares are approximate.", "A shell's centre is the mean energy of the middle 80% of its filled states, over all its element's atoms, and its marks are the means around their 10% and 90% points. Its count includes its share of the bonds, so a formally empty shell has one too.", "Energies are from the Fermi level, and states are counted down to −12 eV, or −17 for Ti 3d and Al 3p. A shell may have gaps between its marks, so its centre is a mean and needn't be a level. Weight in a distant band can pull a mark far out, and the centre too.", "Densities of states are of both spins, and are converged to about 5%, except beside narrow peaks and in dips. Those at the Fermi level are averaged over about 0.1 eV, so beside a steep edge they take in its tail.", "The rest of the states lies in shells that aren't named, such as most elements' outer s, or in no orbital, as between the atoms. Most metals' empty p shells aren't projected on, so their neighbours' counts and shares take in part of that weight.", "The remaining notes are on the crystal's structure and ground state.", "r²SCAN can give a metal moments that are too large, or that the real one lacks, and can choose the wrong order."], "caution": "The crystal's structure or ground state is in some doubt; see the notes after the results.", "structure": {"cell": {"a": 5.542, "b": 8.048, "c": 2.84}, "sites": [["Ti", "4e", 0.25, 0.25, 0], ["Pd", "2c", 0.5, 0, 0.5], ["Al", "2d", 0, 0, 0.5]], "relaxed_in": "r²SCAN", "starting_structure": "a calculated one from the Alexandria database"}, "values": {"filled_shells": {"Ti 3d": {"electrons_per_atom": 2.9, "centre_eV": -1.68, "lower_mark_eV": -4.3, "upper_mark_eV": -0.3}, "Pd 4d": {"electrons_per_atom": 9.2, "centre_eV": -3.73, "lower_mark_eV": -4.8, "upper_mark_eV": -2.1}, "Al 3p": {"electrons_per_atom": 2.5, "centre_eV": -2.9, "lower_mark_eV": -5.8, "upper_mark_eV": -0.8}}, "states_at_the_fermi_level_per_eV_per_atom": 0.63, "mean_states_per_eV_per_atom_in_ranges_from_the_fermi_level": {"−1.5 to 0 eV": 0.83, "−0.3 to 0 eV": 0.6, "0 to 0.3 eV": 0.74, "0 to 1.5 eV": 0.9}, "shares_at_the_fermi_level_percent": {"Ti 3d": 68, "Pd 4d": 13, "Al 3p": 8, "the rest": 10}, "states_at_the_fermi_level_per_eV_per_atom_of_its_element": {"Ti 3d": 0.85, "Pd 4d": 0.34, "Al 3p": 0.21}}, "ground_state": {"method": "r²SCAN", "program": "our DFT code", "energy_above_hull_meV_per_atom": 47, "magnetic_order": "antiferromagnetic", "kind_of_order_is_decided_in_this_method": false}, "notes_on_the_results": {"notes": ["Within 1.5 eV of the Fermi level the density of states, per eV and atom and averaged over about 0.1 eV, is highest (1.13) at the upper end of that range. Within 1.5 eV of the Fermi level it is lowest (0.59) at −0.10 eV.", "The remaining notes are on the crystal's structure and ground state.", "The magnetic order is undecided, since the lowest states are too close to rank with confidence."]}, "run_times": {"this_property": ["Our DFT code, r²SCAN single point with density of states (8 atoms, 420 k-points, 2,208-point k-mesh for the density of states, spin-polarised): 69 s on 16 vCPUs (Intel Xeon)."]}}